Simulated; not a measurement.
{"formula": "TiTaMoMn", "space_group": "F-43m", "property": "plasma frequency and Fermi velocity", "method": {"name": "r²SCAN", "program": "The DFT code and BoltzTraP2 26.3.1", "known_error": "In our tests on 28 metals, its plasma frequencies missed the measured ones by 13% in the median and were mostly too high, most of all in the magnets Fe and FeSn, at 1.7 and 2.6 times the measured."}, "notes": ["BoltzTraP2 interpolated the bands from 98 irreducible k-points. The sums over the Fermi surface are at 300 K, without spin–orbit coupling, averaged over magnetic domains. The plasma frequency is Drude's, unscreened. All electrons are taken to have one mean free path λ, which isn't calculated. Correlations that make electrons heavier are left out.", "These are the figures of the magnetic order that is given, and can change much with that order.", "The remaining notes are on the crystal's structure and ground state.", "r²SCAN can give a metal moments that are too large, or that the real one lacks, and can choose the wrong order."], "caution": "The crystal's structure or ground state is in some doubt; see the notes after the results.", "structure": {"cell": {"a": 6.275}, "sites": [["Ti", "4a", 0, 0, 0], ["Ta", "4b", 0.5, 0.5, 0.5], ["Mo", "4c", 0.25, 0.25, 0.25], ["Mn", "4d", 0.75, 0.75, 0.75]], "relaxed_in": "r²SCAN", "starting_structure": "a calculated one from the Alexandria database"}, "values": {"plasma_frequency_eV": 4.02, "rms_fermi_velocity_1e5_m_per_s": 3.23, "resistivity_times_mean_free_path_1e-16_ohm_m2": 10.8}, "ground_state": {"method": "r²SCAN", "program": "dft", "energy_above_hull_meV_per_atom": 71, "magnetic_order": "antiferromagnetic", "kind_of_order_is_decided_in_this_method": false}, "notes_on_the_results": {"notes": ["On their own k-mesh, these sums have 0.92 states per eV and atom at the Fermi level.", "The remaining notes are on the crystal's structure and ground state.", "The magnetic order is undecided, since the lowest states are too close to rank with confidence.", "In its magnetic order, a distortion strains the crystal by up to 0.2%, which is averaged out in the structure that is given."]}, "run_times": {"this_property": ["r²SCAN single point with band energies, 3 runs (16 atoms, 864 k-points, spin-polarised): from 31 s (bands at 44 k-points) to 1.7 min (bands at 98 k-points) on 16 vCPUs, summing to 3.5 min.", "BoltzTraP2, band interpolation and Boltzmann transport, 2 runs (16 atoms, 24 bands): 5 s (44 irreducible k-points) and 7 s (98 irreducible k-points) on 4 vCPUs (AMD EPYC).", "Together these used 57 vCPU-minutes."]}}